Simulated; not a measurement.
{"material": "amorphous SiO₂/largely crystalline HfO₂ with an oxide layer of 75% Ta and 25% Sr", "family": "dipole layers between amorphous silica and largely crystalline hafnia", "design": {"dopant": "Ta", "codopant": "Sr", "share": 25}, "added_cations_1e14_per_cm2": {"Sr": 1.81, "Ta": 5.44}, "method": "Learned potentials made this structure. NEP89 quenched the two films, and PET-MAD relaxed them, and then, with every mass set to 25 u, melted the middle of the stack at 5000 K, held it at 3200 K for 4.5 ps, cooled it to 1400 K in 9 ps and then to 100 K, and relaxed it. r²SCAN at 500 eV (PAW, Γ point, dipole correction) then relaxed it for up to 12 steps, towards 0.12 eV/Å. Atoms tagged 0 stayed where the potentials put them, and those tagged 2 moved as one body. The undoped stacks' and crystalline oxides' values were calculated beforehand in the DFT code, with the same PAW files. A threshold shift is the vacuum step of a blank, which is the same stack with a layer of HfO₂, less this stack's.", "check_against_measurements": "This method missed its check: for six elements, differences between mean shifts were 0.32 V off, where 0.25 was allowed and predicting no change gives 0.44. That supports a large change's direction, and not its size. The other quantities are unchecked. Measured with Sr alone, in other stacks: the most negative of five caps of unknown dose (Kirsch et al., Applied Physics Letters, 2008), whose shifts were 0.25 to 0.6 V in size (Sivasubramani et al., VLSI Symposium 2007).", "limits": "There is no silicon channel, gate metal or fixed charge, and the layer was put at the interface by hand. The potentials have no explicit long-range electrostatics. PET-MAD's energies favour large dipoles more than r²SCAN's do, so it probably exaggerates differences between layers. The slab's free faces can set its gap. The melt's height is fixed by an assumed volume for each oxide, which the added thickness mostly repeats.", "note": "This is one small glass. Its step scatters from glass to glass by 0.6 to 1.2 V, depending on the layer, so only the mean of many is a prediction. A state's shares are as the DFT code divides it among the atoms, and another division would give other shares.", "zero_of_the_shifts": "The blank only adds HfO₂ to HfO₂, which should shift nothing, yet its vacuum step lies 0.26 ± 0.05 V from that of the stack with no layer, for an unknown cause. So the zero of these shifts is unsure by about that much, and those from the blank were mostly more negative than the measured ones.", "threshold_shift_of_all_cells_V": {"mean": -0.465, "standard_error": 0.065, "cells": 127, "mean_from_the_stack_with_no_layer": -0.205}, "r2SCAN": {"vacuum_step_hafnia_less_silica_eV": -1.168, "slab_gap_eV": 3.489, "highest_filled_state_shares": {"O": 0.95, "Si": 0.05, "Hf": 0.0, "Ta": 0.0, "Sr": 0.0}, "lowest_empty_state_shares": {"O": 0.37, "Si": 0.01, "Hf": 0.11, "Ta": 0.5, "Sr": 0.0}, "threshold_shift_V": 0.714, "largest_force_left_eV_per_angstrom": 0.099, "dopants": {"Sr": {"effective_coordination_number": 4.35, "oxygen_bond_angstrom": 2.537, "share_of_its_oxygens_on_Si": 0.57, "share_of_its_oxygens_on_Hf": 0.43}, "Ta": {"effective_coordination_number": 5.34, "oxygen_bond_angstrom": 1.951, "share_of_its_oxygens_on_Si": 0.2, "share_of_its_oxygens_on_Hf": 0.7}}, "Si_O_Si_bridges": 44, "oxygens_on_one_Si": 9, "O_O_bonds": 0}, "structure_from_the_learned_potentials": {"cell_angstrom": [10.5, 10.5, 30.0], "elements": "O O Si Si Si O O O Si O O Si O O Si O Si O Si Si O O O O O Si O Si O O O O Si O Si Si O O Si O O O O Si O O O O O O Si O O Si O O O O O O Si O Si O Si Si O O O Si Si O O O O O O O Hf O O Hf O Hf O Hf Hf O Hf O Hf Hf O O Hf O O O Hf O O O O O O Hf O O Hf O O Hf O O Hf O Hf O Hf O Hf Hf Hf O Hf O Hf O O O Hf O O O O O O O O O Hf O O Hf Ta Ta Ta O O O Ta Ta Sr O O O Sr O O O O Ta O O O O O O O", "tags": "1110001110011001101110100001111000000010001001111010111100111110101110002211112111212211122112112221222112211121111121111221221112121211221111121111111111111111111111111", "positions_angstrom": [[4.964, 7.678, 12.134], [1.764, 0.112, 10.506], [0.989, 6.752, 10.94], [5.177, 0.056, 6.929], [10.236, 8.836, 7.315], [8.065, 0.122, 8.628], [2.622, 7.229, 11.136], [0.558, 8.382, 11.351], [6.05, 1.052, 12.579], [1.141, 4.42, 7.708], [4.697, 5.555, 5.748], [1.833, 3.705, 11.77], [9.703, 0.276, 10.793], [2.021, 5.082, 5.344], [1.091, 3.98, 6.142], [6.994, 8.151, 17.046], [6.027, 6.694, 12.801], [6.965, 6.523, 6.892], [8.936, 9.81, 9.717], [4.775, 5.154, 9.441], [1.067, 6.433, 9.318], [5.476, 10.496, 8.492], [7.967, 6.648, 9.286], [4.266, 1.364, 6.53], [8.49, 2.088, 6.899], [3.159, 6.142, 5.874], [2.283, 10.496, 5.558], [4.926, 0.134, 9.986], [1.346, 5.228, 11.608], [1.625, 2.719, 10.396], [4.818, 6.754, 9.694], [9.384, 10.019, 6.519], [2.674, 8.983, 6.072], [4.204, 9.258, 6.65], [2.622, 1.268, 6.542], [8.585, 3.684, 6.555], [8.774, 4.814, 7.736], [2.877, 6.382, 7.461], [2.328, 1.391, 9.713], [6.706, 0.15, 6.323], [2.934, 7.616, 5.19], [1.292, 8.655, 6.904], [4.869, 9.466, 16.303], [8.154, 0.487, 7.05], [1.854, 2.555, 5.964], [8.219, 8.709, 10.649], [3.212, 4.691, 9.372], [6.116, 0.482, 11.055], [5.453, 4.346, 10.659], [9.471, 7.399, 7.122], [4.972, 3.964, 12.158], [7.084, 4.106, 5.965], [5.857, 2.671, 12.563], [0.591, 9.959, 11.36], [4.169, 9.261, 10.304], [7.352, 6.554, 11.905], [10.009, 3.853, 5.709], [5.543, 4.683, 8.112], [2.36, 10.18, 14.898], [9.797, 6.407, 11.175], [8.399, 7.074, 10.783], [8.331, 1.804, 16.963], [9.739, 7.4, 16.007], [2.164, 1.002, 8.102], [4.073, 7.727, 10.789], [2.068, 5.464, 8.525], [9.944, 8.521, 14.798], [3.918, 1.416, 10.038], [3.399, 3.638, 12.224], [8.352, 6.4, 7.754], [6.032, 5.204, 6.638], [10.206, 9.215, 8.895], [9.402, 3.286, 23.165], [1.896, 10.146, 22.546], [9.706, 1.665, 21.218], [1.103, 2.404, 16.644], [6.03, 5.632, 19.226], [9.518, 8.234, 17.408], [3.338, 8.546, 22.995], [5.824, 5.967, 16.65], [10.246, 4.771, 20.884], [7.628, 9.211, 18.738], [9.98, 8.63, 24.81], [5.956, 3.649, 21.98], [1.926, 1.551, 24.471], [3.107, 1.51, 22.808], [4.152, 0.563, 15.253], [5.065, 5.686, 21.832], [6.212, 2.008, 17.762], [4.156, 3.328, 22.961], [8.713, 1.367, 22.96], [0.586, 0.206, 20.945], [0.577, 8.705, 20.365], [6.837, 4.702, 23.706], [5.917, 10.373, 21.883], [10.416, 2.824, 19.044], [9.793, 6.98, 22.924], [7.239, 7.693, 24.736], [5.964, 6.566, 23.785], [3.661, 7.23, 15.711], [9.907, 10.121, 22.67], [1.531, 3.502, 22.672], [2.007, 8.598, 24.625], [6.754, 1.82, 22.234], [6.324, 7.471, 14.206], [0.653, 6.872, 24.385], [1.75, 6.762, 22.686], [2.495, 8.817, 17.944], [6.131, 7.194, 20.63], [2.609, 5.005, 20.929], [1.919, 4.977, 24.694], [4.223, 9.899, 18.661], [2.51, 3.442, 18.889], [4.892, 3.141, 20.448], [10.244, 1.356, 17.692], [8.563, 6.311, 16.007], [8.746, 5.19, 22.926], [9.346, 10.26, 18.905], [1.252, 3.456, 20.538], [8.422, 4.703, 18.058], [1.846, 6.903, 20.418], [3.05, 5.123, 22.986], [0.538, 3.334, 24.366], [3.205, 8.132, 21.04], [8.409, 8.489, 23.331], [9.922, 1.369, 24.653], [2.365, 6.648, 17.095], [7.692, 4.428, 21.297], [5.343, 8.332, 19.163], [7.406, 10.283, 23.329], [4.254, 4.581, 19.326], [9.943, 5.16, 24.706], [1.204, 0.35, 18.998], [5.423, 8.338, 22.548], [7.462, 6.891, 22.281], [6.234, 0.103, 18.301], [3.968, 6.713, 24.046], [4.334, 10.47, 23.233], [0.669, 6.632, 15.937], [7.847, 7.235, 19.332], [8.734, 3.728, 19.732], [3.974, 1.156, 17.445], [4.83, 3.559, 17.658], [0.714, 10.219, 24.259], [2.934, 2.943, 16.961], [0.582, 8.985, 18.403], [0.504, 10.103, 14.749], [7.312, 2.448, 19.316], [4.953, 0.31, 13.46], [8.482, 3.408, 14.367], [7.373, 6.211, 17.704], [5.461, 7.7, 15.846], [0.373, 4.26, 14.997], [0.87, 7.005, 18.602], [6.159, 1.669, 15.658], [0.842, 3.113, 12.898], [9.299, 2.426, 12.002], [9.777, 1.069, 14.914], [2.046, 1.641, 21.102], [3.433, 2.431, 15.223], [4.51, 0.193, 20.46], [7.984, 1.808, 15.002], [0.545, 10.479, 12.883], [7.551, 0.942, 13.269], [3.242, 6.329, 18.904], [7.206, 9.239, 20.772], [2.521, 4.739, 16.487], [0.434, 10.162, 16.725], [5.403, 5.22, 13.102]]}, "structure_after_r2SCAN": {"cell_angstrom": [10.5, 10.5, 30.0], "elements": "O O Si Si Si O O O Si O O Si O O Si O Si O Si Si O O O O O Si O Si O O O O Si O Si Si O O Si O O O O Si O O O O O O Si O O Si O O O O O O Si O Si O Si Si O O O Si Si O O O O O O O Hf O O Hf O Hf O Hf Hf O Hf O Hf Hf O O Hf O O O Hf O O O O O O Hf O O Hf O O Hf O O Hf O Hf O Hf O Hf Hf Hf O Hf O Hf O O O Hf O O O O O O O O O Hf O O Hf Ta Ta Ta O O O Ta Ta Sr O O O Sr O O O O Ta O O O O O O O", "tags": "1110001110011001101110100001111000000010001001111010111100111110101110002211112111212211122112112221222112211121111121111221221112121211221111121111111111111111111111111", "positions_angstrom": [[4.962, 7.602, 12.238], [1.772, 0.054, 10.491], [0.993, 6.712, 10.945], [5.177, 0.056, 6.929], [10.236, 8.836, 7.315], [8.065, 0.122, 8.628], [2.637, 7.178, 11.197], [0.561, 8.328, 11.314], [6.163, 0.967, 12.605], [1.141, 4.42, 7.708], [4.697, 5.555, 5.748], [1.86, 3.656, 11.772], [9.743, 0.23, 10.875], [2.021, 5.082, 5.344], [1.091, 3.98, 6.142], [7.326, 7.919, 17.177], [6.068, 6.613, 12.826], [6.965, 6.523, 6.892], [8.958, 9.821, 9.739], [4.776, 5.103, 9.46], [1.087, 6.442, 9.319], [5.476, 10.496, 8.492], [7.967, 6.638, 9.282], [4.266, 1.364, 6.53], [8.49, 2.088, 6.899], [3.159, 6.142, 5.874], [2.283, 10.496, 5.558], [4.96, 0.085, 10.008], [1.334, 5.157, 11.569], [1.659, 2.67, 10.405], [4.841, 6.687, 9.784], [9.384, 10.019, 6.519], [2.674, 8.983, 6.072], [4.204, 9.258, 6.65], [2.622, 1.268, 6.542], [8.585, 3.684, 6.555], [8.774, 4.814, 7.736], [2.877, 6.382, 7.461], [2.348, 1.34, 9.722], [6.706, 0.15, 6.323], [2.934, 7.616, 5.19], [1.292, 8.655, 6.904], [5.191, 9.198, 16.443], [8.154, 0.487, 7.05], [1.854, 2.555, 5.964], [8.227, 8.702, 10.641], [3.207, 4.672, 9.362], [6.165, 0.433, 11.062], [5.442, 4.226, 10.642], [9.471, 7.399, 7.122], [4.999, 3.871, 12.162], [7.084, 4.106, 5.965], [5.852, 2.568, 12.594], [0.646, 9.897, 11.41], [4.238, 9.196, 10.354], [7.354, 6.524, 11.872], [10.009, 3.853, 5.709], [5.543, 4.683, 8.112], [2.647, 9.954, 15.006], [9.797, 6.375, 11.16], [8.411, 7.07, 10.774], [8.633, 1.558, 17.022], [10.099, 7.106, 16.066], [2.164, 1.002, 8.102], [4.097, 7.671, 10.87], [2.068, 5.464, 8.525], [10.334, 8.228, 14.87], [3.932, 1.348, 10.07], [3.416, 3.616, 12.259], [8.352, 6.4, 7.754], [6.032, 5.204, 6.638], [10.206, 9.215, 8.895], [9.764, 2.947, 23.324], [2.258, 9.808, 22.705], [10.108, 1.317, 21.403], [1.378, 2.091, 16.821], [6.413, 5.328, 19.34], [9.894, 7.883, 17.493], [3.7, 8.208, 23.153], [6.205, 5.705, 16.758], [10.632, 4.51, 21.037], [7.899, 8.939, 18.912], [10.342, 8.292, 24.968], [6.329, 3.312, 22.142], [2.288, 1.213, 24.63], [3.469, 1.171, 22.967], [4.459, 0.293, 15.37], [5.44, 5.354, 21.987], [6.58, 1.744, 17.866], [4.518, 2.99, 23.119], [9.075, 1.029, 23.119], [0.963, -0.13, 21.118], [0.913, 8.39, 20.483], [7.199, 4.364, 23.864], [6.272, 10.041, 22.063], [10.718, 2.544, 19.219], [10.154, 6.642, 23.082], [7.601, 7.354, 24.895], [6.326, 6.228, 23.943], [3.983, 6.93, 15.902], [10.269, 9.783, 22.828], [1.893, 3.164, 22.83], [2.369, 8.259, 24.783], [7.114, 1.476, 22.36], [6.465, 7.299, 14.255], [1.015, 6.534, 24.543], [2.112, 6.423, 22.845], [2.809, 8.531, 18.082], [6.492, 6.861, 20.776], [2.971, 4.676, 21.085], [2.281, 4.639, 24.853], [4.553, 9.62, 18.839], [2.856, 3.111, 19.062], [5.294, 2.842, 20.579], [10.493, 1.062, 17.875], [8.854, 6.099, 16.009], [9.108, 4.851, 23.084], [9.623, 9.946, 18.994], [1.6, 3.124, 20.699], [8.93, 4.571, 18.117], [2.175, 6.566, 20.565], [3.412, 4.784, 23.144], [0.9, 2.996, 24.524], [3.541, 7.792, 21.2], [8.771, 8.151, 23.49], [10.284, 1.031, 24.811], [2.671, 6.3, 17.248], [8.056, 4.104, 21.446], [5.694, 8.051, 19.321], [7.768, 9.944, 23.487], [4.625, 4.263, 19.453], [10.305, 4.822, 24.864], [1.475, 0.053, 19.149], [5.785, 7.999, 22.706], [7.821, 6.568, 22.429], [6.534, -0.13, 18.495], [4.33, 6.375, 24.205], [4.696, 10.132, 23.391], [1.001, 6.288, 16.044], [8.191, 6.964, 19.461], [9.102, 3.603, 19.809], [4.234, 0.844, 17.598], [5.158, 3.249, 17.777], [1.076, 9.881, 24.417], [3.219, 2.593, 17.136], [0.912, 8.682, 18.513], [0.8, 9.866, 14.835], [7.741, 2.28, 19.34], [5.174, 0.134, 13.537], [8.735, 3.194, 14.493], [7.765, 6.002, 17.777], [5.761, 7.433, 15.977], [0.63, 3.927, 15.168], [1.203, 6.693, 18.742], [6.444, 1.356, 15.781], [0.895, 3.039, 12.912], [9.326, 2.513, 11.981], [9.998, 0.784, 14.956], [2.417, 1.316, 21.257], [3.712, 2.14, 15.374], [4.833, -0.122, 20.65], [8.252, 1.564, 15.047], [0.789, 10.277, 12.964], [7.69, 0.92, 13.239], [3.578, 5.999, 19.047], [7.544, 8.922, 20.94], [2.824, 4.408, 16.676], [0.695, 9.906, 16.829], [5.477, 5.12, 13.09]]}, "run_times": ["melt and quench of 2 cells with the learned potential PET-MAD, 64 runs (169 atoms): 2,132 to 3,980 s each on 4 vCPUs (AMD EPYC, Intel Xeon).", "r²SCAN relaxation, 128 runs (169 atoms): 130 to 752 s each on 16 vCPUs (AMD EPYC, Intel Xeon).", "HSE06 single point, 4 runs (169 atoms): 419 to 652 s each on 16 vCPUs (AMD EPYC)."]}